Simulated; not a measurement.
{"formula": "MnRu5Al6", "space_group": "Immm", "property": "relaxed structure and formation energy", "method": {"name": "r²SCAN", "program": "dft", "known_error": "On magnetic metals in our tests, it missed measured formation enthalpies by 0.08 eV per atom and volumes by 2% on average. Its competing phases and elements may have used any of our builds. Put on one zero, their energies agreed within 0.13 meV per atom in nine of ten, but about one magnetic run in fifty ended in another state."}, "notes": ["A learned potential took the relaxation's first steps, and DFT finished it. No distortion of lower symmetry was looked for, except any that an order of spins or orbitals brings, so the crystal may be unstable against one.", "The hull is built from a list of measured and predicted phases of these elements, in the same method. Most of those were relaxed by a learned potential and then loosely by DFT, which in a few left the potential's cell as it was.", "In our tests the cohesive energies of 22 transition metals missed by 0.4 eV per atom on average, and a compound carries its elements' errors in proportion.", "The states at the Fermi level are averaged over about 0.1 eV.", "A label such as Ru1 counts that element's sites, in the structure's order.", "The formation energy is relative to antiferromagnetic δ-Mn (lower in r²SCAN than its usual form), hcp Ru and fcc Al.", "r²SCAN can give a metal moments that are too large, or that the real one lacks, and can choose the wrong order."], "structure": {"cell": {"a": 4.214, "b": 6.061, "c": 12.595}, "sites": [["Mn", "2a", 0, 0, 0], ["Ru", "2d", 0.5, 0, 0.5], ["Ru", "4i", 0, 0, 0.3305], ["Ru", "4j", 0.5, 0, 0.152], ["Al", "4h", 0, 0.2261, 0.5], ["Al", "8l", 0, 0.262, 0.1731]], "relaxed_in": "r²SCAN", "before_relaxation": {"source": "a guess, made by putting other elements into another crystal's structure, and relaxing or resizing it with learned potentials", "space_group": "Immm", "cell": {"a": 4.21, "b": 6.055, "c": 12.614}, "sites": [["Mn", "2a", 0, 0, 0], ["Ru", "2d", 0.5, 0, 0.5], ["Ru", "4i", 0, 0, 0.3312], ["Ru", "4j", 0.5, 0, 0.1542], ["Al", "4h", 0, 0.2297, 0.5], ["Al", "8l", 0, 0.2601, 0.1729]]}}, "values": {"formation_energy_eV_per_atom": -0.73, "energy_above_hull_meV_per_atom": 0, "cohesive_energy_eV_per_atom": 5.42, "band_gap_eV": 0.0, "states_at_fermi_level_per_eV_per_atom": 0.28, "unenhanced_sommerfeld_coefficient_mJ_per_K2_per_mol_of_atoms": 0.65, "density_g_per_cm3": 7.46, "volume_Å3_per_atom": 13.4, "magnetic_order": "antiferromagnetic", "kind_of_order_is_decided_in_this_method": true, "net_moment_μB_per_formula_unit": 0.0, "dimensions_of_bonding": 3, "is_polar": false, "nearest_neighbours_Å": {"Ru–Al": 2.51, "Mn–Al": 2.68}, "neighbours": {"Mn": "8 Al (4 at 2.68 and 4 at 2.70 Å) and 6 Ru (4 at 2.85 and 2 at 3.03 Å)", "Ru1": "8 Al (4 at 2.51 and 4 at 2.61 Å), 4 Ru at 3.00 Å and 2 Mn at 3.03 Å", "Ru2": "8 Al (4 at 2.54 and 4 at 2.55 Å) and 6 Ru (2 at 3.00, 2 at 3.04 and 2 at 3.08 Å)", "Ru3": "8 Al (2 at 2.53, 2 at 2.63 and 4 at 2.65 Å), 2 Mn at 2.85 Å and 4 Ru (2 at 3.04 and 2 at 3.08 Å)", "Al1": "6 Ru (2 at 2.51, 2 at 2.53 and 2 at 2.54 Å), 2 Mn at 2.68 Å and 1 Al at 2.74 Å", "Al2": "7 Ru at 2.54 to 2.65 Å, 1 Mn at 2.70 Å and 3 Al (2 at 2.86 and 1 at 2.89 Å)"}, "lowest_mixture_of_other_formulas": [{"formula": "MnRu3Al4", "space_group": "I4/mmm", "share_of_atoms": 0.667, "formation_energy_eV_per_atom": -0.698, "structure_is_from": "Alexandria"}, {"formula": "RuAl", "space_group": "Pm-3m", "share_of_atoms": 0.333, "formation_energy_eV_per_atom": -0.712, "structure_is_from": "the Materials Project"}], "energy_above_that_mixture_meV_per_atom": -28}, "notes_on_the_results": {"notes": ["Another structure of this formula, one from Alexandria in space group Cmmm, lies 15 meV per atom above the crystal.", "The relaxed crystal is itself among the listed phases, one built by analogy with a form of FeRu₅Al₆."]}, "run_times": {"relaxation_and_ground_state": ["The learned potential PET-OMat, first guess at the structure, which DFT may not use (12 atoms): 9 s on 4 vCPUs (AMD EPYC).", "r²SCAN single point (12 atoms, 72 k-points, spin-polarised): 13 s on 4 vCPUs (AMD EPYC).", "r²SCAN single point, 10 runs (spin-polarised): from 5 s (12 atoms, 432 k-points, light settings) to 41 s (24 atoms, 256 k-points) on 16 vCPUs (AMD EPYC), summing to 2.9 min.", "r²SCAN relaxation, 2 runs (spin-polarised): 16 s (12 atoms, 243 k-points, 5 steps) and 32 s (24 atoms, 5×5×5 k-mesh, 4 steps) on 16 vCPUs (AMD EPYC).", "r²SCAN single point with band energies (24 atoms, 256 k-points, bands at 241 k-points, spin-polarised): 94 s on 16 vCPUs (AMD EPYC).", "Together these used 85 vCPU-minutes."]}}